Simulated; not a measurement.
{"formula": "C8H15NO2", "space_group": "P-1", "property": "band gap under pressure", "method": {"name": "r²SCAN+rVV10, from cells of slightly less and more volume with the shape and atoms relaxed, at 0 K", "program": "dft", "known_error": "In our tests of r²SCAN on nine mostly stiff crystals without moments, the gap's dE/d ln V was on average 1.0 eV from the measured one and its dE/dP 7 meV per GPa, though a soft crystal's error per GPa can be many times that."}, "notes": ["Its molecules, chains or layers are only weakly bound to one another, so the modulus, and any slope per GPa, is rough.", "The remaining notes are on the crystal's structure and ground state.", "In a crystal of molecules, the gap in r²SCAN+rVV10 was typically 35 to 45% narrower than by G₀W₀ in our tests."], "caution": "Some of these results are doubtful; see the notes after them.", "structure": {"cell": {"a": 5.037, "b": 6.209, "c": 13.033, "alpha": 99.02, "beta": 97.12, "gamma": 107.38}, "sites": [["C", "2i", 0.0802, 0.2591, 0.4243], ["C", "2i", 0.1358, 0.7399, 0.8124], ["C", "2i", 0.1731, 0.3378, 0.2431], ["C", "2i", 0.1945, 0.1516, 0.8885], ["C", "2i", 0.2103, 0.4363, 0.3606], ["C", "2i", 0.2389, 0.8604, 0.6096], ["C", "2i", 0.3277, 0.0549, 0.7076], ["C", "2i", 0.3085, 0.9924, 0.817], ["H", "2i", 0.0069, 0.7519, 0.9604], ["H", "2i", 0.0824, 0.5114, 0.9108], ["H", "2i", 0.1258, 0.3445, 0.5076], ["H", "2i", 0.1168, 0.5753, 0.3697], ["H", "2i", 0.2004, 0.1676, 0.6965], ["H", "2i", 0.1848, 0.127, 0.4192], ["H", "2i", 0.242, 0.6304, 0.7723], ["H", "2i", 0.2547, 0.1927, 0.2307], ["H", "2i", 0.2968, 0.4708, 0.2058], ["H", "2i", 0.3188, 0.9374, 0.5448], ["H", "2i", 0.344, 0.7319, 0.6191], ["H", "2i", 0.3516, 0.7584, 0.9642], ["H", "2i", 0.4359, 0.5184, 0.3933], ["H", "2i", 0.5481, 0.1568, 0.711], ["H", "2i", 0.522, 0.016, 0.8575], ["O", "2i", 0.0136, 0.2305, 0.8482], ["O", "2i", 0.2853, 0.1893, 0.9872], ["N", "2i", 0.1462, 0.6909, 0.9212]], "relaxed_in": "r²SCAN+rVV10", "starting_structure": "a measured one from the Crystallography Open Database"}, "values": {"gap_slope_with_pressure_meV_per_GPa": -7.3, "gap_slope_with_log_volume_eV": 0.12, "least_direct_gap_slope_with_log_volume_eV": 0.12, "hydrostatic_bulk_modulus_GPa": 16.2}, "ground_state": {"method": "r²SCAN+rVV10", "program": "dft", "energy_above_hull_meV_per_atom": 76, "band_gap_eV": 5.46, "magnetic_order": "none"}, "notes_on_the_results": {"notes": ["With 2% less and more volume (steps of 0.02 in ln V), and the shape and atoms relaxed, the pressure changes by +0.35 and −0.29 GPa, which is a bulk modulus of 16.2 GPa. Each 1% of volume changes a by 0.22%, b by 0.26% and c by 0.53%, and the angles too.", "The r²SCAN+rVV10 gap changes by −4 meV when squeezed and by +1 meV when stretched, so dE/d ln V is 0.12 eV and dE/dP is −7.3 meV per GPa. The two sides differ, so that slope is rough.", "The least direct gap changes by −4 meV when squeezed and by +1 meV when stretched, so its dE/d ln V is 0.12 eV and its dE/dP is −7.6 meV per GPa. The two sides differ, so that slope is rough.", "A slope of under 1 eV in the volume is within the method's error, so even its sign is unsure.", "The remaining notes are on the crystal's structure and ground state.", "Its volume ends 7% smaller than in the measured structure from which it began. The calculation leaves out thermal and zero-point expansion."]}, "run_times": {"this_property": ["r²SCAN+rVV10 relaxation in a fixed cell, 11 runs (52 atoms, 120 k-points): from 17 s (4 steps) to 4.0 min (8 steps) on 16 vCPUs, summing to 11 min.", "r²SCAN+rVV10 single point with band energies, 3 runs (52 atoms, 30 k-points, bands at 55 k-points): 9 to 11 s each on 16 vCPUs (Intel Xeon), summing to 30 s.", "Together these used 3.1 vCPU-hours."]}}